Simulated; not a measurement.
{"formula": "C6H20CuMnO16", "space_group": "P-1", "property": "effective masses", "method": {"name": "r²SCAN+U+rVV10 without spin–orbit coupling or phonons, as the bare bands' conductivity masses, averaged over each edge's carriers at 300 K", "program": "The DFT code and BoltzTraP2 26.3.1"}, "notes": ["A carrier's mass is the harmonic mean over directions.", "The distance to the next band is the least at one k-point, among the states within 0.1 eV of the edge.", "A density-of-states mass is that of one band with both spins which would hold as many carriers.", "The moments are held in their order, which a real crystal may have lost at 300 K. Another order, even of nearly the same energy, can halve or double a heavy mass.", "Values are capped at 50 mₑ. A heavier mass is only rough, and the interpolation's noise can make it far too light.", "These masses can depend strongly on the U, and with the same U two codes differed by a quarter in one of our tests. Real carriers in such a crystal may hop as small polarons, which are left out.", "Coordinates of k are in the reciprocal axes of the conventional cell.", "The remaining notes are on the crystal's structure and ground state.", "r²SCAN binds monovalent Cu in oxides too weakly against divalent Cu and the metal, by about 0.1 eV for each Cu atom in our test against measurement. So it makes Cu₂O unstable against CuO and Cu, though the real one is stable.", "r²SCAN+U+rVV10 can choose the wrong magnetic order, or give one to a crystal that really has none."], "caution": "Some of these results are doubtful; see the notes after them.", "values": {"electron_mass_mₑ": "over 50", "electron_masses_by_direction_mₑ": {"along [111]": 19, "at 21° from [1−10]": "over 50", "at 10° from [11−1]": "over 50"}, "electron_density_of_states_mass_mₑ": 14, "effective_density_of_conduction_states_at_300_K_per_cm3": 1.3e+21, "conduction_bottom_at": "zone-boundary point k = (0.5, −0.5, 0)", "distance_to_the_next_conduction_band_of_its_spin_eV": 2.54, "distance_to_the_conduction_bottom_of_the_other_spin_eV": 2.54, "hole_mass_mₑ": 39, "hole_masses_by_direction_mₑ": {"at 4° from a": 15, "at 15° from c": "over 50", "at 10° from the normal to the ac plane": "over 50"}, "hole_density_of_states_mass_mₑ": 10, "effective_density_of_valence_states_at_300_K_per_cm3": 8.5e+20, "valence_top_at": "zone-boundary point k = (0.5, 0, 0)", "distance_to_the_next_valence_band_of_its_spin_eV": 0.01, "distance_to_the_valence_top_of_the_other_spin_eV": 0.38}, "structure": {"cell": {"a": 5.217, "b": 7.431, "c": 10.147, "alpha": 106.65, "beta": 97.81, "gamma": 96.32}, "sites": [["Cu", "1a", 0, 0, 0], ["Mn", "1b", 0, 0, 0.5], ["H", "2i", 0.1511, 0.5496, 0.3006], ["H", "2i", 0.2354, 0.9739, 0.7412], ["H", "2i", 0.2637, 0.4748, 0.1418], ["H", "2i", 0.2645, 0.9621, 0.2792], ["H", "2i", 0.2841, 0.3591, 0.684], ["H", "2i", 0.2792, 0.2837, 0.8821], ["H", "2i", 0.3232, 0.7991, 0.6362], ["H", "2i", 0.3495, 0.3271, 0.5314], ["H", "2i", 0.4104, 0.8456, 0.3661], ["H", "2i", 0.4774, 0.1748, 0.9454], ["C", "2i", 0.133, 0.6295, 0.8709], ["C", "2i", 0.1429, 0.427, 0.2098], ["C", "2i", 0.2808, 0.2804, 0.2538], ["O", "2i", 0.1789, 0.8753, 0.6493], ["O", "2i", 0.2033, 0.7925, 0.9618], ["O", "2i", 0.2456, 0.1086, 0.1747], ["O", "2i", 0.2454, 0.8928, 0.3476], ["O", "2i", 0.2856, 0.5095, 0.8501], ["O", "2i", 0.302, 0.2614, 0.5978], ["O", "2i", 0.3008, 0.1586, 0.8907], ["O", "2i", 0.4386, 0.3356, 0.367]], "relaxed_in": "r²SCAN+U+rVV10 (U = 1.7 eV on Mn)", "starting_structure": "a measured one from the Crystallography Open Database"}, "ground_state": {"method": "r²SCAN+U+rVV10", "program": "dft", "energy_above_hull_meV_per_atom": 48, "magnetic_order": "ferrimagnetic", "kind_of_order_is_decided_in_this_method": false}, "notes_on_the_results": {"notes": ["Electrons, whose edge lies at the zone-boundary point k = (0.5, −0.5, 0): 19.3 mₑ along [111], 410 at 21° from [1−10] and 2000 at 10° from [11−1], with a harmonic mean of 55. Their density-of-states mass, that of one band with both spins which would hold as many carriers as all their valleys do, is 14.2 mₑ. At the edge's own wavevector, the next band of its spin lies 2.54 eV higher. Among the states within 0.1 eV of the edge, that vertical distance is no smaller. The other spin's edge lies about 2.54 eV higher.", "The valence band comes within 0.02 eV of its top at the zone-boundary point k = (0.5, −0.5, 0) too.", "Holes, whose edge lies at the zone-boundary point k = (0.5, 0, 0): 15.4 mₑ at 4° from a, 110 at 15° from c and 340 at 10° from the normal to the ac plane, with a harmonic mean of 38.8. Their band comes within 0.02 eV of that edge at the zone-boundary point k = (0.5, −0.5, 0), where the gap counts as direct. Their density-of-states mass, that of one band with both spins which would hold as many carriers as all their valleys do, is 10.4 mₑ. At the edge's own wavevector, the next band of its spin lies 0.16 eV lower. Among the states within 0.1 eV of the edge, that vertical distance falls to about 0.01 eV. The other spin's edge lies about 0.38 eV lower.", "The gap of these bands, 1.72 eV, is well under HSE06's, 3.73, but HSE06 can overstate the gaps of such compounds, so either may be the nearer.", "The remaining notes are on the crystal's structure and ground state.", "The magnetic order is undecided, since the lowest states are too close to rank with confidence.", "The crystal has moments on Cu, which has no U, and in our tests on such compounds the gap in r²SCAN+U+rVV10 was typically a third of HSE06's."], "on_the_method": {"known_error": "We have no test on magnets or on crystals of molecules or on bands as narrow as its electrons' and holes', whose masses depend strongly on the functional and the U, and whose real carriers often hop as small polarons."}}, "run_times": {"this_property": ["r²SCAN+U+rVV10 single point with band energies, 4 runs (44 atoms, 128 k-points, spin-polarised): from 24 s (bands at 32 k-points) to 2.6 min (bands at 320 k-points) on 16 vCPUs, summing to 5.3 min.", "BoltzTraP2, band interpolation and Boltzmann transport (44 atoms, 5 bands, 82 irreducible k-points): 4 s on 4 vCPUs (AMD EPYC).", "Together these used 85 vCPU-minutes."]}}